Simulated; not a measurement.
{"formula": "TiVIr2", "space_group": "P4/mmm", "property": "Mössbauer parameters", "of": {"nucleus": "193Ir"}, "method": {"name": "r²SCAN", "program": "dft", "known_error": "These runs use the DFT code's usual PAW data, as the ground state did."}, "notes": ["The hyperfine field rests on the calculated magnetic order, leaves out its orbital and dipolar parts, which can be as large, and isn't given as a value. It has hardly been tested at this nucleus, and may be several times off.", "Spin–orbit coupling is left out, which can move the gradients at and beside Ir. In our tests it moved some heavy elements' by next to nothing, and Bi's in Bi₂Se₃ by over half.", "The gradients are those of the magnetic state, whose order, uneven filling of the orbitals or slight distortion can give a site a gradient or an asymmetry that the structure's symmetry forbids.", "A range runs over a site's atoms, which the magnetic state makes differ.", "The remaining notes are on the crystal's structure and ground state.", "r²SCAN can give a metal moments that are too large, or that the real one lacks, and can choose the wrong order."], "structure": {"cell": {"a": 4.022, "c": 3.556}, "sites": [["Ti", "1a", 0, 0, 0], ["V", "1c", 0.5, 0.5, 0], ["Ir", "2e", 0, 0.5, 0.5]], "relaxed_in": "r²SCAN", "starting_structure": "a calculated one from the Alexandria database"}, "values": {"sites": {"Ir": {"isomer_shift_mm_per_s": {"from": 1.27, "to": 1.29}, "quadrupole_splitting_mm_per_s": 2.56, "Vzz_1e21_V_per_m2": 16.6, "asymmetry": {"from": 0.16, "to": 0.17}, "Vzz_axis": "along c", "contact_hyperfine_field_T": null}}}, "ground_state": {"method": "r²SCAN", "program": "dft", "energy_above_hull_meV_per_atom": 51, "magnetic_order": "antiferromagnetic"}, "notes_on_the_results": {"notes": ["The parameters are for atoms at rest. Velocities are for the γ ray of 73 keV. The splitting has the sign of eQVzz, for the ground level's tabulated quadrupole moment Q of +751 mb (Stone, IAEA, INDC(NDS)-0833, 2021).", "At Ir the calculation gives a contact hyperfine field of zero.", "By Löwdin's projections in the DFT code, Ir's d orbitals hold 8.00 electrons, and dxy + dx²−y² − (dxz + dyz)/2 − dz² is −0.04, with z along the axis of Vzz. These counts move charge from anions to cations, so they compare only between sites with like neighbours, and to about 0.03 electron. A positive imbalance makes Vzz more positive, but uneven p orbitals, which aren't counted, often outweigh it.", "The isomer shift is against Ir metal, from the density at the nucleus by a straight line that is fitted to the measured shifts of 7 sites. So few sites make the known error itself unsure, and five of them are complex ions, which we calculated in salts of our own choice."]}, "run_times": {"this_property": ["r²SCAN single point with electric field gradients (8 atoms, 3,380 k-points, spin-polarised): 1.9 min on 16 vCPUs (Intel Xeon).", "r²SCAN single point with electric field gradients on a coarser k-mesh as a check (8 atoms, 1,600 k-points, spin-polarised): 30 s on 16 vCPUs (Intel Xeon).", "r²SCAN single point (8 atoms, 792 k-points, spin-polarised): 23 s on 16 vCPUs (Intel Xeon).", "Together these used 45 vCPU-minutes."]}}